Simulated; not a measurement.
{"formula": "Ba2Pd6GaAl", "space_group": "R-3m", "property": "optical response and colour of a metal", "method": {"name": "r²SCAN", "program": "dft", "known_error": "In our tests on 21 metals, its reflectance near 633 nm missed the measured one by 4 percentage points in the median, but by 19 to 28 in copper, TiN and AuAl₂, and in an earlier test by 38 in VN."}, "notes": ["The spectrum is that of independent particles, without local fields or spin–orbit coupling. The free electrons' damping isn't calculated, but taken as 0.1 eV. The transitions between bands are smeared by 0.1 eV, and their lifetimes, which would smooth peaks and dips, are left out.", "A reflectance is a flat surface's at normal incidence, and the colour is that of its mirror reflection in daylight. They and ε are means over polarisations. The film is free-standing and has that mean ε, and the sunlight is AM1.5G. The sphere is far smaller than the wavelength, and a value for a range is a mean over photon energy. The dip is the lowest clear local minimum from 390 to 750 nm, and its place is only rough."], "caution": "Some of these results are doubtful; see the notes after them.", "values": {"unscreened_plasma_energy_of_free_electrons_eV": null, "polarisation_of_plasmon_and_onset": "none, as they are those of the mean ε", "lowest_plasmon_eV": null, "interband_onset_eV": null, "reflectance_percent": {"450 nm": 53, "550 nm": 52, "633 nm": 51, "650 nm": 53}, "permittivity_at_633_nm": {"ε1": -1.7, "ε2": 14}, "dip_in_reflectance": {"wavelength_nm": 610, "reflectance_percent": 50}, "interband_ε2": {"0.5 eV": 56, "0.75 eV": 62, "1 eV": 34, "1.25 eV": 33, "1.5 eV": 30, "2 eV": 14, "3 eV": 8.0, "5 eV": 4.3}, "plasmonic_quality_−ε1/ε2_at_633_nm": 0.12, "colour_CIELAB": {"L*": 78, "a*": -3, "b*": 0, "C*": 3}, "sunlight_absorbed_by_an_opaque_piece_percent": 42, "daylight_through_a_10_nm_film_percent": 28, "width_of_hyperbolic_range_eV": 0.0, "absorption_of_a_small_sphere_in_water_um2_per_um3": {"400 to 700 nm": 22, "700 to 1350 nm": 5.0}, "mean_interband_ε2_from_800_to_2500_nm": 43}, "structure": {"cell": {"a": 6.713, "c": 16.825}, "sites": [["Ba", "6c", 0, 0, 0.2867], ["Pd", "18h", 0.1354, 0.8646, 0.1187], ["Ga", "3a", 0, 0, 0], ["Al", "3b", 0, 0, 0.5]], "relaxed_in": "r²SCAN", "starting_structure": "a calculated one from the Alexandria database"}, "ground_state": {"method": "r²SCAN", "program": "dft", "energy_above_hull_meV_per_atom": 84, "magnetic_order": "none"}, "notes_on_the_results": {"notes": ["In this method it is a semimetal, whose few free carriers depend on how the Fermi level is smeared. Their plasma energy comes out about 0.7 eV (0.8 across c and 0.5 along c), which is too rough to count as a value, and the plasmon gets none either.", "The mean ε₂ of the transitions between bands is already over 1 at 0.3 eV, the lowest energy that is looked at, so no onset is given.", "At 633 nm, by axis, ε is −4.6 + 14i across c and 4.0 + 13i along c. Depending on the polarisation, it reflects 56% across c and 42% along c, a contrast of 14 points.", "The absorption of a small sphere of it in water has no strong, clear peak between 0.5 and 5 eV, but rises to 82 μm² per μm³ by 5 eV. The sphere's plasmon needs ε₁ near −3.5 and a small ε₂.", "From 0.76 eV to 1.45 eV, ε₁ is negative for one polarisation and positive for another, and that is the widest of several such stretches. But to count as hyperbolic it has to be larger in size than ε₂ in both, and no such range is 0.05 eV wide. Within that stretch it comes nearest at 0.92 eV, where ε is −12 + 41i across c and 19 + 39i along c.", "The remaining notes are on the crystal's structure and ground state.", "The crystal's relaxation began in space group R-3 with 10 atoms in the primitive cell, and ended within 0.03 Å of the higher symmetry of space group R-3m.", "The ground state's bands, in r²SCAN, touch or overlap only slightly, and that functional can close a real gap."]}, "run_times": {"this_property": ["r²SCAN single point with independent-particle optics (10 atoms, 162 k-points, 81-point k-mesh for the optics, 175 bands, k·p interpolation between the k-points): 2.0 min on 4 vCPUs (Intel Xeon)."]}}